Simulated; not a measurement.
{"series": "A free film of polar orthorhombic (Pca2₁) HfO2 with (011) faces, 8 layers of cations thick, at its crystal's own lattice, with n × (H2O taken up) on each face of the cell", "what_changes": "the number n", "about": "These values are gathered from the members' own records, and the series may have further members that aren't given here. A pair of members is compared in the methods that have both. The methods disagree on it if two put it in opposite orders, each by more than any stated margin, and it's otherwise too close to tell if one is within that margin. Signs are counted likewise. A percentage is null where the mean size is within the margin. Agreement between methods doesn't show that they're right.", "quantities": [{"quantity": "the film's energy over the compound's usual crystal, against free H2O at 0 K, in meV per cation", "methods_and_checks": ["Single points, in VASP unless another code is named, on r²SCAN+rVV10 structures that the learned potential PET-MAD searched, at 0 K with static nuclei. One-shot HSE06 is HSE06's energy and levels on r²SCAN+rVV10's orbitals, without self-consistency. r²SCAN+rVV10's adsorption energies of water, with no vibrations, against 10 heats measured on oxides' powders: 39% off on average (our mark is 25%), and 10 are too large in size; the changes between them are 59% off (mark 50%), and 26 of 33 go the right way. This missed our marks. r²SCAN+rVV10's adsorption energies of water and ammonia, with no vibrations, against 6 from thermal desorption off single faces of TiO2 and MgO: 24% off on average (our mark is 25%), and 5 are too large in size; the changes between them are 40% off (mark 50%), and 6 of 6 go the right way. This met our marks. r²SCAN+rVV10's surface energies with water, against 7 measured on powders: 62% off on average (our mark is 25%), and 0 are too large in size; the changes between them are 92% off (mark 50%), and 13 of 17 go the right way. This missed our marks. A search with twice the effort, from another seed, found a lower form, by over 0.02 J/m², in 3 of 34 films with an ending or moved ions that keep their phase. The largest gain was 0.09 J/m², or 8% of their mean surface energy. The records give the forms so found, but a film with no such start may have missed as much."], "members": [{"member": "n = 1", "note": "A film that we count as having left this phase is 0.11 J/m² lower in r²SCAN+rVV10. Its faces have over 11 μC/cm² of uncancelled charge. Any faces with which it leaves its phase are passed over, so its faces needn't be those that it has at other thicknesses. The bare film that its change counts from is only metastable, 0.36 J/m² over one that has left the phase, in r²SCAN+rVV10.", "r²SCAN+rVV10": 403.4, "r²SCAN": 358.8, "PBEsol": 333.2, "LDA": 345.9, "one-shot HSE06": 340.2}, {"member": "n = 2", "note": "Its faces have over 11 μC/cm² of uncancelled charge. The bare film that its change counts from is only metastable, 0.36 J/m² over one that has left the phase, in r²SCAN+rVV10.", "r²SCAN+rVV10": 206.8, "r²SCAN": 179.3, "PBEsol": 155.2, "LDA": 123.2, "one-shot HSE06": 182.5}, {"member": "n = 3", "note": "Its faces have over 11 μC/cm² of uncancelled charge. The bare film that its change counts from is only metastable, 0.36 J/m² over one that has left the phase, in r²SCAN+rVV10.", "r²SCAN+rVV10": 67.9, "r²SCAN": 64.0, "PBEsol": 43.0, "LDA": -50.5, "one-shot HSE06": 97.6}, {"member": "n = 4", "note": "Its faces have over 11 μC/cm² of uncancelled charge. The bare film that its change counts from is only metastable, 0.36 J/m² over one that has left the phase, in r²SCAN+rVV10. Some of its molecules are on no cation, and its levels depend on how those are turned, so they aren't compared.", "r²SCAN+rVV10": -40.9, "r²SCAN": -30.7, "PBEsol": -60.8, "LDA": -193.8, "one-shot HSE06": 17.8}, {"member": "n = 5", "note": "Its faces have over 11 μC/cm² of uncancelled charge. The bare film that its change counts from is only metastable, 0.36 J/m² over one that has left the phase, in r²SCAN+rVV10. Some of its molecules are on no cation, and its levels depend on how those are turned, so they aren't compared.", "r²SCAN+rVV10": -135.0, "r²SCAN": -110.1, "PBEsol": -155.0, "LDA": -333.6, "one-shot HSE06": -46.0}], "agreement": {"margin": 3.0, "all methods": {"on_each_member's_sign": {"agree": 3, "disagree": 2}, "on_each_pair's_order": {"agree": 10, "disagree": 0}}, "r²SCAN against r²SCAN+rVV10": {"on_each_member's_sign": {"agree": 5, "disagree": 0}, "on_each_pair's_order": {"agree": 10, "disagree": 0}, "mean_difference": -8.18, "mean_absolute_difference_as_percent_of_the_mean_size": 13.0, "mean_absolute_difference_in_changes_between_members_as_percent_of_their_mean_size": 13.3}, "PBEsol against r²SCAN+rVV10": {"on_each_member's_sign": {"agree": 5, "disagree": 0}, "on_each_pair's_order": {"agree": 10, "disagree": 0}, "mean_difference": -37.3, "mean_absolute_difference_as_percent_of_the_mean_size": 21.9, "mean_absolute_difference_in_changes_between_members_as_percent_of_their_mean_size": 10.0}, "LDA against r²SCAN+rVV10": {"on_each_member's_sign": {"agree": 4, "disagree": 1}, "on_each_pair's_order": {"agree": 10, "disagree": 0}, "mean_difference": -122.0, "mean_absolute_difference_as_percent_of_the_mean_size": 71.5, "mean_absolute_difference_in_changes_between_members_as_percent_of_their_mean_size": 26.5}, "one-shot HSE06 against r²SCAN+rVV10": {"on_each_member's_sign": {"agree": 4, "disagree": 1}, "on_each_pair's_order": {"agree": 10, "disagree": 0}, "mean_difference": 18.0, "mean_absolute_difference_as_percent_of_the_mean_size": 31.0, "mean_absolute_difference_in_changes_between_members_as_percent_of_their_mean_size": 29.2}}}, {"quantity": "the film's gap, in eV", "methods_and_checks": ["Single points, in VASP unless another code is named, on r²SCAN+rVV10 structures that the learned potential PET-MAD searched, at 0 K with static nuclei. One-shot HSE06 is HSE06's energy and levels on r²SCAN+rVV10's orbitals, without self-consistency. The crystals' ionisation energies in HSE06, one-shot or self-consistent, against 9 from photoemission on oxides and GaN: 7% off on average (our mark is 10%), and 3 are too large in size; the changes between them are 71% off (mark 50%), and 24 of 27 go the right way. This missed our marks. A search with twice the effort, from another seed, found a lower form, by over 0.02 J/m², in 3 of 34 films with an ending or moved ions that keep their phase. The largest gain was 0.09 J/m², or 8% of their mean surface energy. The records give the forms so found, but a film with no such start may have missed as much. With hydrogen on the faces, the levels depend on which of several nearly tied arrangements is lowest. In 33 of our first 94 watered films with several forms, those within 0.1 eV of each other differed by over 0.5 eV in the vacuum's step, and by up to 1.9 eV, or 30% of an ionisation energy. One-shot gaps are wider than self-consistent ones by 10% in TiO2, 32% in CeO2, and within 5% of them in our other compounds that had both."], "members": [{"member": "n = 1", "note": "A film that we count as having left this phase is 0.11 J/m² lower in r²SCAN+rVV10. Its faces have over 11 μC/cm² of uncancelled charge. Any faces with which it leaves its phase are passed over, so its faces needn't be those that it has at other thicknesses. The bare film that its change counts from is only metastable, 0.36 J/m² over one that has left the phase, in r²SCAN+rVV10.", "r²SCAN+rVV10": 3.14, "one-shot HSE06": 4.37}, {"member": "n = 2", "note": "Its faces have over 11 μC/cm² of uncancelled charge. The bare film that its change counts from is only metastable, 0.36 J/m² over one that has left the phase, in r²SCAN+rVV10.", "r²SCAN+rVV10": 3.01, "one-shot HSE06": 3.87}, {"member": "n = 3", "note": "Its faces have over 11 μC/cm² of uncancelled charge. The bare film that its change counts from is only metastable, 0.36 J/m² over one that has left the phase, in r²SCAN+rVV10.", "r²SCAN+rVV10": 3.1, "one-shot HSE06": 4.39}, {"member": "n = 4", "note": "Its faces have over 11 μC/cm² of uncancelled charge. The bare film that its change counts from is only metastable, 0.36 J/m² over one that has left the phase, in r²SCAN+rVV10. Some of its molecules are on no cation, and its levels depend on how those are turned, so they aren't compared."}, {"member": "n = 5", "note": "Its faces have over 11 μC/cm² of uncancelled charge. The bare film that its change counts from is only metastable, 0.36 J/m² over one that has left the phase, in r²SCAN+rVV10. Some of its molecules are on no cation, and its levels depend on how those are turned, so they aren't compared."}], "agreement": {"margin": 0.05, "one-shot HSE06 against r²SCAN+rVV10": {"on_each_member's_sign": {"agree": 3, "disagree": 0}, "on_each_pair's_order": {"agree": 2, "disagree": 0, "too_close_to_tell": 1}, "mean_difference": 1.13, "mean_absolute_difference_as_percent_of_the_mean_size": 36.5, "mean_absolute_difference_in_changes_between_members_as_percent_of_their_mean_size": 330.8}}}, {"quantity": "the energy of the change from the bare film, against free H2O at 0 K, in eV for each (H2O taken up)", "methods_and_checks": ["Single points, in VASP unless another code is named, on r²SCAN+rVV10 structures that the learned potential PET-MAD searched, at 0 K with static nuclei. One-shot HSE06 is HSE06's energy and levels on r²SCAN+rVV10's orbitals, without self-consistency. r²SCAN+rVV10's adsorption energies of water, with no vibrations, against 10 heats measured on oxides' powders: 39% off on average (our mark is 25%), and 10 are too large in size; the changes between them are 59% off (mark 50%), and 26 of 33 go the right way. This missed our marks. r²SCAN+rVV10's adsorption energies of water and ammonia, with no vibrations, against 6 from thermal desorption off single faces of TiO2 and MgO: 24% off on average (our mark is 25%), and 5 are too large in size; the changes between them are 40% off (mark 50%), and 6 of 6 go the right way. This met our marks. r²SCAN+rVV10's surface energies with water, against 7 measured on powders: 62% off on average (our mark is 25%), and 0 are too large in size; the changes between them are 92% off (mark 50%), and 13 of 17 go the right way. This missed our marks. A search with twice the effort, from another seed, found a lower form, by over 0.02 J/m², in 3 of 34 films with an ending or moved ions that keep their phase. The largest gain was 0.09 J/m², or 8% of their mean surface energy. The records give the forms so found, but a film with no such start may have missed as much."], "members": [{"member": "n = 1", "note": "A film that we count as having left this phase is 0.11 J/m² lower in r²SCAN+rVV10. Its faces have over 11 μC/cm² of uncancelled charge. Any faces with which it leaves its phase are passed over, so its faces needn't be those that it has at other thicknesses. The bare film that its change counts from is only metastable, 0.36 J/m² over one that has left the phase, in r²SCAN+rVV10.", "r²SCAN+rVV10": -2.129, "r²SCAN": -1.999, "PBEsol": -1.878, "LDA": -2.21, "one-shot HSE06": -1.865}, {"member": "n = 2", "note": "Its faces have over 11 μC/cm² of uncancelled charge. The bare film that its change counts from is only metastable, 0.36 J/m² over one that has left the phase, in r²SCAN+rVV10.", "r²SCAN+rVV10": -1.851, "r²SCAN": -1.718, "PBEsol": -1.651, "LDA": -1.996, "one-shot HSE06": -1.563}, {"member": "n = 3", "note": "Its faces have over 11 μC/cm² of uncancelled charge. The bare film that its change counts from is only metastable, 0.36 J/m² over one that has left the phase, in r²SCAN+rVV10.", "r²SCAN+rVV10": -1.604, "r²SCAN": -1.453, "PBEsol": -1.4, "LDA": -1.794, "one-shot HSE06": -1.269}, {"member": "n = 4", "note": "Its faces have over 11 μC/cm² of uncancelled charge. The bare film that its change counts from is only metastable, 0.36 J/m² over one that has left the phase, in r²SCAN+rVV10. Some of its molecules are on no cation, and its levels depend on how those are turned, so they aren't compared.", "r²SCAN+rVV10": -1.421, "r²SCAN": -1.279, "PBEsol": -1.257, "LDA": -1.632, "one-shot HSE06": -1.111}, {"member": "n = 5", "note": "Its faces have over 11 μC/cm² of uncancelled charge. The bare film that its change counts from is only metastable, 0.36 J/m² over one that has left the phase, in r²SCAN+rVV10. Some of its molecules are on no cation, and its levels depend on how those are turned, so they aren't compared.", "r²SCAN+rVV10": -1.287, "r²SCAN": -1.15, "PBEsol": -1.157, "LDA": -1.529, "one-shot HSE06": -0.991}], "agreement": {"margin": 0.03, "all methods": {"on_each_member's_sign": {"agree": 5, "disagree": 0}, "on_each_pair's_order": {"agree": 10, "disagree": 0}}, "r²SCAN against r²SCAN+rVV10": {"on_each_member's_sign": {"agree": 5, "disagree": 0}, "on_each_pair's_order": {"agree": 10, "disagree": 0}, "mean_difference": 0.139, "mean_absolute_difference_as_percent_of_the_mean_size": 8.4, "mean_absolute_difference_in_changes_between_members_as_percent_of_their_mean_size": 2.4}, "PBEsol against r²SCAN+rVV10": {"on_each_member's_sign": {"agree": 5, "disagree": 0}, "on_each_pair's_order": {"agree": 10, "disagree": 0}, "mean_difference": 0.19, "mean_absolute_difference_as_percent_of_the_mean_size": 11.4, "mean_absolute_difference_in_changes_between_members_as_percent_of_their_mean_size": 13.3}, "LDA against r²SCAN+rVV10": {"on_each_member's_sign": {"agree": 5, "disagree": 0}, "on_each_pair's_order": {"agree": 10, "disagree": 0}, "mean_difference": -0.174, "mean_absolute_difference_as_percent_of_the_mean_size": 10.5, "mean_absolute_difference_in_changes_between_members_as_percent_of_their_mean_size": 18.4}, "one-shot HSE06 against r²SCAN+rVV10": {"on_each_member's_sign": {"agree": 5, "disagree": 0}, "on_each_pair's_order": {"agree": 10, "disagree": 0}, "mean_difference": 0.299, "mean_absolute_difference_as_percent_of_the_mean_size": 18.0, "mean_absolute_difference_in_changes_between_members_as_percent_of_their_mean_size": 7.8}}}, {"quantity": "the vacuum's level beside the polarisation's negative face, over that beside its positive one, in eV", "methods_and_checks": ["Single points, in VASP unless another code is named, on r²SCAN+rVV10 structures that the learned potential PET-MAD searched, at 0 K with static nuclei. One-shot HSE06 is HSE06's energy and levels on r²SCAN+rVV10's orbitals, without self-consistency. It hasn't been checked against measurements. A search with twice the effort, from another seed, found a lower form, by over 0.02 J/m², in 3 of 34 films with an ending or moved ions that keep their phase. The largest gain was 0.09 J/m², or 8% of their mean surface energy. The records give the forms so found, but a film with no such start may have missed as much. With hydrogen on the faces, the levels depend on which of several nearly tied arrangements is lowest. In 33 of our first 94 watered films with several forms, those within 0.1 eV of each other differed by over 0.5 eV in the vacuum's step, and by up to 1.9 eV, or 30% of an ionisation energy."], "members": [{"member": "n = 1", "note": "A film that we count as having left this phase is 0.11 J/m² lower in r²SCAN+rVV10. Its faces have over 11 μC/cm² of uncancelled charge. Any faces with which it leaves its phase are passed over, so its faces needn't be those that it has at other thicknesses. The bare film that its change counts from is only metastable, 0.36 J/m² over one that has left the phase, in r²SCAN+rVV10.", "r²SCAN+rVV10": 2.39, "r²SCAN": 2.4, "PBEsol": 2.18, "LDA": 2.17}, {"member": "n = 2", "note": "Its faces have over 11 μC/cm² of uncancelled charge. The bare film that its change counts from is only metastable, 0.36 J/m² over one that has left the phase, in r²SCAN+rVV10.", "r²SCAN+rVV10": 2.43, "r²SCAN": 2.44, "PBEsol": 2.23, "LDA": 2.22}, {"member": "n = 3", "note": "Its faces have over 11 μC/cm² of uncancelled charge. The bare film that its change counts from is only metastable, 0.36 J/m² over one that has left the phase, in r²SCAN+rVV10.", "r²SCAN+rVV10": 2.5, "r²SCAN": 2.51, "PBEsol": 2.26, "LDA": 2.26}], "agreement": {"margin": 0.05, "all methods": {"on_each_member's_sign": {"agree": 3, "disagree": 0}, "on_each_pair's_order": {"agree": 1, "disagree": 0, "too_close_to_tell": 2}}, "r²SCAN against r²SCAN+rVV10": {"on_each_member's_sign": {"agree": 3, "disagree": 0}, "on_each_pair's_order": {"agree": 2, "disagree": 0, "too_close_to_tell": 1}, "mean_difference": 0.01, "mean_absolute_difference_as_percent_of_the_mean_size": 0.4, "mean_absolute_difference_in_changes_between_members_as_percent_of_their_mean_size": 0.0}, "PBEsol against r²SCAN+rVV10": {"on_each_member's_sign": {"agree": 3, "disagree": 0}, "on_each_pair's_order": {"agree": 1, "disagree": 0, "too_close_to_tell": 2}, "mean_difference": -0.217, "mean_absolute_difference_as_percent_of_the_mean_size": 8.9, "mean_absolute_difference_in_changes_between_members_as_percent_of_their_mean_size": 36.4}, "LDA against r²SCAN+rVV10": {"on_each_member's_sign": {"agree": 3, "disagree": 0}, "on_each_pair's_order": {"agree": 1, "disagree": 0, "too_close_to_tell": 2}, "mean_difference": -0.223, "mean_absolute_difference_as_percent_of_the_mean_size": 9.2, "mean_absolute_difference_in_changes_between_members_as_percent_of_their_mean_size": 27.3}}}, {"quantity": "the polar shift in the film's middle, as a percentage of the crystal's", "methods_and_checks": ["Single points, in VASP unless another code is named, on r²SCAN+rVV10 structures that the learned potential PET-MAD searched, at 0 K with static nuclei. One-shot HSE06 is HSE06's energy and levels on r²SCAN+rVV10's orbitals, without self-consistency. It hasn't been checked against measurements. A search with twice the effort, from another seed, found a lower form, by over 0.02 J/m², in 3 of 34 films with an ending or moved ions that keep their phase. The largest gain was 0.09 J/m², or 8% of their mean surface energy. The records give the forms so found, but a film with no such start may have missed as much. With hydrogen on the faces, the levels depend on which of several nearly tied arrangements is lowest. In 33 of our first 94 watered films with several forms, those within 0.1 eV of each other differed by over 0.5 eV in the vacuum's step, and by up to 1.9 eV, or 30% of an ionisation energy."], "members": [{"member": "n = 1", "note": "A film that we count as having left this phase is 0.11 J/m² lower in r²SCAN+rVV10. Its faces have over 11 μC/cm² of uncancelled charge. Any faces with which it leaves its phase are passed over, so its faces needn't be those that it has at other thicknesses. The bare film that its change counts from is only metastable, 0.36 J/m² over one that has left the phase, in r²SCAN+rVV10.", "r²SCAN+rVV10": 65.0}, {"member": "n = 2", "note": "Its faces have over 11 μC/cm² of uncancelled charge. The bare film that its change counts from is only metastable, 0.36 J/m² over one that has left the phase, in r²SCAN+rVV10.", "r²SCAN+rVV10": 65.0}, {"member": "n = 3", "note": "Its faces have over 11 μC/cm² of uncancelled charge. The bare film that its change counts from is only metastable, 0.36 J/m² over one that has left the phase, in r²SCAN+rVV10.", "r²SCAN+rVV10": 66.0}, {"member": "n = 4", "note": "Its faces have over 11 μC/cm² of uncancelled charge. The bare film that its change counts from is only metastable, 0.36 J/m² over one that has left the phase, in r²SCAN+rVV10. Some of its molecules are on no cation, and its levels depend on how those are turned, so they aren't compared.", "r²SCAN+rVV10": 65.0}, {"member": "n = 5", "note": "Its faces have over 11 μC/cm² of uncancelled charge. The bare film that its change counts from is only metastable, 0.36 J/m² over one that has left the phase, in r²SCAN+rVV10. Some of its molecules are on no cation, and its levels depend on how those are turned, so they aren't compared.", "r²SCAN+rVV10": 65.0}]}]}